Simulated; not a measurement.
{"formula": "La2Fe2O7", "space_group": "Fd-3m", "property": "surface energy and work function", "of": {"face": "(3 3 1)", "terminations": ["2 O, with O at 0.48 Å, LaFe3 at 0.69 Å, O at 0.87 Å, 2 O at 1.39 Å, 2 O at 1.53 Å and La3FeO2 at 1.84 Å beneath it as cut", "2 O, with 2 O at 0.24 Å and La3FeO2 at 0.37 Å beneath it as cut"]}, "method": {"name": "r²SCAN on a slab", "program": "dft", "known_error": "In our r²SCAN tests on four faces of Fe and Ni, work functions were 0.25 to 1.0 eV too low, and Fe's mean surface energy matched measurement; other magnets' are untested."}, "notes": ["The slab was started in the crystal's magnetic order, and no other was tried at the face.", "The surface stress is rough: in our test on one face of a metal, it went from 0.8 to 1.9 N/m with the mesh and the thickness.", "The moments are sizes, for each element's outermost atoms, however deep those lie. Each is within a sphere whose radius is about 0.4 of its atom's shortest bond, so a change in that bond at the face changes the value by that alone.", "The cut parts a slightly buckled plane of atoms, and a face that ends in the whole plane can have very different values.", "The cut breaks 10.3 La–O (2.23 to 2.62 Å) and 7.7 Fe–O (1.89 to 2.06 Å) bonds per nm², for the two new faces together.", "The slab's two sides differ, so its energy and stress are their means, and any pair of numbers is in the order of the terminations.", "The slab's atoms weren't shaken in DFT, so any distortion that orders the orbitals at the face may have been missed. In our tests with a U on six faces whose ions have a choice of orbitals, shaking lowered two surface energies, by 12 and 23%.", "The slab is bare and stoichiometric. A learned potential (PET-OMat) chose its cut and starting positions, from which r²SCAN relaxed it, with its middle held. A reconstruction may have been missed, and no other thickness was tried.", "The remaining notes are on the crystal's structure and ground state.", "Without a U, r²SCAN can turn an insulating oxide or halide with moments into a metal.", "r²SCAN can give a metal moments that are too large, or that the real one lacks, and can choose the wrong order."], "caution": "Some of these results are doubtful; see the notes after them.", "values": {"mean_surface_energy_J_per_m2": 0.62, "work_function_eV": [4.6, 4.69], "mean_tensile_surface_stress_averaged_over_directions_N_per_m": 1.6, "outer_atoms_move_out_from_slab_middle_A": [{"O": -0.26}, {"O": {"least": -0.32, "greatest": 0.14}}], "moment_within_spheres_of_topmost_atoms_μB": [{"Fe": {"least": 2.88, "greatest": 3.45}}, {"Fe": 2.87}], "their_moment_within_spheres_in_the_crystal_μB": [{"Fe": 3.09}, {"Fe": 3.75}]}, "structure": {"origin_choice": 2, "cell": {"a": 10.337}, "sites": [["La", "16c", 0, 0, 0], ["Fe", "16d", 0.5, 0.5, 0.5], ["O", "8a", 0.125, 0.125, 0.125], ["O", "48f", 0.4287, 0.125, 0.125]], "relaxed_in": "r²SCAN", "starting_structure": "a guess, made by putting other elements into another crystal's structure, and relaxing or resizing it with learned potentials", "slab": {"atoms": 132, "thickness_A": 14.2, "surface_cell": {"a": 7.36, "b": 16.27, "gamma": 76.9}}}, "ground_state": {"method": "r²SCAN", "program": "dft", "energy_above_hull_meV_per_atom": 97, "magnetic_order": "antiferromagnetic"}, "notes_on_the_results": {"notes": ["In r²SCAN+U (U = 2.5 eV on Fe) the crystal is a metal. Here it's relaxed and cut without the U, which our slabs keep only for closed shells, or for magnets with a clear gap. The slab's d or f electrons may still have settled in other orbitals than the crystal's, which isn't checked directly.", "Another cut of this face, which the learned potential puts about as low or lower, wasn't calculated to the end or failed a check.", "The remaining notes are on the crystal's structure and ground state.", "The Fe ions lie on a symmetry axis and, by a rough count from the net moment, may have their d level partly filled, and no run started from a Jahn–Teller distortion that alternates from ion to ion. So r²SCAN could have missed a gap that needs such a distortion, or an order of the orbitals or charges.", "In its magnetic order, a distortion strains the crystal by up to 1.5% and shifts atoms by up to 0.06 Å, which is averaged out in the structure that is given."]}, "run_times": {"this_property": ["The learned potential PET-OMat, first guess at the structure, which DFT may not use (44 atoms): 8 s on 4 vCPUs (AMD EPYC).", "The learned potential PET-OMat, screening and relaxations of candidate slabs, 6 runs: from 6 s (at most 96 atoms) to 3.7 min (at most 96 atoms, 2 faces) on 16 vCPUs (AMD EPYC), summing to 9.8 min.", "r²SCAN relaxation in a fixed cell, 3 runs (spin-polarised, cell with vacuum): from 42 s (44 atoms, 25 k-points, 8 steps) to 21 min (132 atoms, 9 k-points, 10 steps) on 16 vCPUs, summing to 23 min.", "r²SCAN relaxation in a fixed cell, 2 runs (132 atoms, 15 k-points, spin-polarised, cell with vacuum): 9.2 min (8 steps) and 14 min (11 steps) on 32 vCPUs (Intel Xeon).", "r²SCAN single point, 3 runs (44 atoms, spin-polarised): from 52 s (64 k-points, cell with vacuum) to 5.8 min (384 k-points) on 16 vCPUs, summing to 7.7 min.", "r²SCAN single point, 5 runs (spin-polarised): from 4.6 min (44 atoms, 448 k-points) to 17 min (132 atoms, 25 k-points, cell with vacuum) on 32 vCPUs (Intel Xeon), summing to 48 min.", "r²SCAN single point with band energies (132 atoms, 25 k-points, bands at 14 k-points, spin-polarised, cell with vacuum): 14 min on 32 vCPUs (Intel Xeon).", "Together these used 56 vCPU-hours.", "These runs were for 5 cuts of its faces together."]}}